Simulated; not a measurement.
{"material": "P2₁/m ZrTe₃(001) on Im-3m W(110)", "family": "joints between two conductors", "design": {"substrate": "W", "film": "ZrTe3", "fit": 1}, "method": "One abrupt interface between two stoichiometric slabs in vacuum, at 0 K, with the film strained to the substrate. Indices are on the axes of each space group's standard setting. Each crystal was relaxed beforehand in r²SCAN+rVV10 in VASP. The learned potential PET-MAD ranked its faces and endings, and with D3 chose the arrangement, and but for magnetic metals and some other magnets set the film's thinning and inner displacements and each slab's far face, which DFT holds as they are. r²SCAN+rVV10 in our DFT code (PAW, 480 eV, dipole correction) relaxed up to 6 Å on each side of the interface, and the same atoms of each slab alone, for up to three pairs of endings. The values are those of the pair with the highest work of separation less the cost of its two cuts, which is the potential's less what the bare slabs gain in DFT.", "check_against_measurements": {"summary": "The works were compared with published values for 30 pairs. The 6 pairs of solid elements, whose values rest on estimated surface energies, were 0.27 J/m² off (root mean square), but the 24 of a metal on a carbide, nitride or boride, mostly measured as liquid drops and then raised by 28% (the median by which the solid metals' calculated surface energies exceed their liquids' measured surface tensions), were 1.3 J/m² too high on average, and their differences hardly beat predicting none (1.15 against 1.26 J/m²). The work functions of 41 faces, nearly all of elements, were 0.31 eV off, and 0.11 eV too low on average. Works between other compounds, and the distance, are unchecked. About a fifth of the library was added after this comparison: most of its magnets, ordered alloys and semimetals, every crystal of over 24 atoms, and those with Pr, Nd or a noble gas.", "properties": {"work of separation": {"bar": "missed, with an error in a change of 1.18 J/m², against a bar of 0.45 and 1.44 for predicting no change", "least_change_taken_as_resolved": "1.45 J/m²"}, "contact potential": {"bar": "missed, with an error in a change of 0.41 eV, against a bar of 0.30 and 0.82 for predicting no change", "least_change_taken_as_resolved": "0.45 eV"}}}, "warnings": ["Nothing tests whether the two crystals would react, or whether this interface could be grown. Other faces, endings or oxygen contents can give very different values."], "substrate": {"formula": "W", "space_group": "Im-3m", "lattice_lengths_A": [3.159, 3.159, 3.159], "face": "(110)", "cells_in_the_ending": 1, "outer_planes_before_relaxing": "W, W at 2.2 Å", "bare_work_function_eV": 5.01}, "film": {"formula": "ZrTe3", "space_group": "P2_1/m", "lattice_lengths_A": [5.916, 3.972, 10.22], "face": "(001)", "cells_in_the_ending": 1, "outer_planes_before_relaxing": "Te₂, Zr at 1.7 Å, Te at 2.9 Å", "note": "The lattice lengths are the unstrained crystal's, and the bare levels the strained film's.", "bare_work_function_eV": 5.02}, "fit": "4 cells of ZrTe₃(001) on 13 of W(110), with [110] along [3-3-1], in 91.7 Å² and 142 atoms; the film is strained by +1.2% and −3.5% in the plane and +0.9% along its normal", "values": {"work_of_separation_J_per_m2": 1.77, "shortest_distance_across_A": 2.77, "contact_potential_eV": 0.01}, "standard_errors": {}, "definitions": {"work_of_separation_J_per_m2": "The energy to part the interface into two relaxed slabs, with the film still strained.", "shortest_distance_across_A": "The shortest distance between an atom of the substrate and one of the film.", "contact_potential_eV": "The film's work function less the substrate's, on the bare faces that join."}, "search": ["the learned potential PET-MAD, with D3's dispersion, relaxed 32 placings, and has a work of separation of 1.88 J/m² for this one", "ZrTe₃ ends, before relaxing and in one cell of its face, in Te₂, Zr at 1.7 Å, Te at 2.9 Å"], "other_endings": [], "bonding": "shortest distance across 2.77 Å (Te–W, the film's atom first); contacts within 1.17 times their covalent radii and 0.7 Å of both atoms' shortest: Te–W 19.6 per nm² at 2.77–3.38 Å", "structure": {"cell_A": [[-6.383, 2.579, 0.0], [-3.648, -12.896, 0.0], [0.0, 0.0, 44.8]], "symbols": "W W W W W W W W W W W W W W W W W W W W W W W W W W W W W W W W W W W W W W W W W W W W W W W W W W W W W W W W W W W W W W W W W W W W W W W W W W W W W W Te Te Zr Te Te Zr Te Te Te Te Zr Te Te Zr Te Te Te Te Zr Te Te Zr Te Te Te Te Zr Te Te Zr Te Te Te Te Zr Te Te Zr Te Te Te Te Zr Te Te Zr Te Te Te Te Zr Te Te Zr Te Te Te Te Zr Te Te Zr Te Te", "substrate_atoms": 78, "positions_from_the_learned_potential_A": [[-6.38, -9.02, 7.12], [-7.29, -10.32, 9.27], [-6.38, -9.03, 11.5], [-7.29, -10.31, 13.74], [-6.38, -9.02, 16.01], [-7.29, -10.33, 18.16], [-7.29, -6.45, 7.12], [-8.21, -7.74, 9.27], [-7.3, -6.45, 11.5], [-8.21, -7.74, 13.75], [-7.3, -6.45, 15.99], [-8.21, -7.73, 18.26], [-3.65, -9.02, 7.12], [-4.56, -10.32, 9.27], [-3.65, -9.03, 11.5], [-4.56, -10.31, 13.75], [-3.65, -9.03, 16.01], [-4.55, -10.33, 18.21], [-4.56, -6.45, 7.12], [-5.47, -7.74, 9.27], [-4.56, -6.45, 11.5], [-5.47, -7.74, 13.75], [-4.57, -6.44, 15.98], [-5.48, -7.72, 18.21], [-5.47, -3.87, 7.12], [-6.38, -5.16, 9.27], [-5.47, -3.87, 11.5], [-6.39, -5.16, 13.74], [-5.49, -3.87, 15.96], [-6.42, -5.11, 18.14], [-6.38, -1.29, 7.12], [-7.29, -2.58, 9.27], [-6.38, -1.29, 11.5], [-7.3, -2.58, 13.72], [-6.38, -1.29, 15.92], [-7.33, -2.54, 18.1], [-8.21, -3.87, 7.12], [-2.73, -7.74, 9.27], [-8.21, -3.87, 11.5], [-2.74, -7.74, 13.74], [-1.85, -6.44, 15.96], [-2.75, -7.71, 18.16], [-2.73, -3.87, 7.12], [-3.65, -5.16, 9.27], [-2.74, -3.87, 11.5], [-3.66, -5.16, 13.73], [-2.75, -3.86, 15.94], [-3.69, -5.13, 18.15], [-3.65, -1.29, 7.12], [-4.56, -2.58, 9.27], [-3.65, -1.29, 11.5], [-4.56, -2.58, 13.72], [-3.63, -1.29, 15.94], [-4.57, -2.56, 18.14], [-4.56, 1.29, 7.12], [-5.47, 0.0, 9.27], [-4.56, 1.29, 11.5], [-5.47, 0.01, 13.72], [-4.54, 1.29, 15.96], [-5.44, -0.03, 18.1], [-0.91, -1.29, 7.12], [-1.82, -2.58, 9.27], [-0.91, -1.29, 11.5], [-1.82, -2.58, 13.72], [-0.89, -1.29, 15.96], [-1.82, -2.59, 18.14], [-5.47, -11.6, 7.12], [-2.73, 0.0, 9.27], [-5.47, -11.61, 11.5], [-2.73, 0.01, 13.73], [-5.46, -11.61, 15.98], [-2.7, -0.02, 18.16], [-9.12, -9.02, 7.12], [-10.03, -10.32, 9.27], [-9.12, -9.03, 11.5], [-10.02, -10.31, 13.74], [-9.12, -9.02, 15.99], [-6.35, 2.54, 18.14], [-8.7, -5.87, 37.68], [-5.08, -8.98, 37.66], [-3.35, -10.64, 35.98], [-6.2, -11.29, 34.81], [-3.68, -8.71, 33.76], [-6.54, -9.36, 32.6], [-4.81, -11.02, 30.91], [-8.23, -7.68, 30.85], [-3.66, -8.73, 27.51], [-6.41, -9.29, 27.45], [-4.67, -10.95, 25.77], [-8.21, -7.72, 24.54], [-5.01, -9.01, 23.51], [-8.5, -5.7, 22.4], [-6.11, -11.33, 20.52], [-3.25, -10.46, 20.73], [-8.01, -9.74, 37.68], [-0.75, 0.05, 37.66], [-5.4, 0.96, 35.98], [-1.87, -2.27, 34.81], [-9.38, -10.0, 33.76], [-2.21, -0.33, 32.6], [-6.86, 0.59, 30.91], [-3.9, 1.35, 30.85], [-9.36, -10.02, 27.51], [-2.08, -0.27, 27.45], [-6.73, 0.66, 25.77], [-3.89, 1.33, 24.62], [-0.71, 0.04, 23.53], [-7.9, -9.74, 22.39], [-1.77, -2.31, 20.86], [-5.5, 1.15, 20.58], [-3.68, -0.71, 37.68], [-6.45, -1.24, 37.66], [-4.71, -2.91, 35.98], [-7.57, -3.55, 34.81], [-5.05, -0.97, 33.76], [-1.52, -4.2, 32.6], [-6.17, -3.28, 30.91], [-3.21, -2.52, 30.85], [-5.03, -1.0, 27.51], [-1.39, -4.13, 27.45], [-6.04, -3.21, 25.77], [-3.19, -2.56, 24.58], [-6.38, -1.27, 23.55], [-3.57, -0.55, 22.44], [-7.26, -3.67, 20.59], [-4.6, -2.82, 20.87], [-3.0, -4.58, 37.68], [-5.77, -5.11, 37.66], [-4.03, -6.78, 35.98], [-6.88, -7.42, 34.81], [-4.37, -4.84, 33.76], [-7.22, -5.49, 32.6], [-5.49, -7.15, 30.91], [-2.53, -6.39, 30.85], [-4.35, -4.86, 27.51], [-7.09, -5.42, 27.45], [-5.36, -7.08, 25.77], [-2.5, -6.45, 24.63], [-5.66, -5.16, 23.54], [-2.8, -4.57, 22.45], [-6.76, -7.55, 20.73], [-3.91, -6.69, 20.53]], "relaxed_positions_A": [[-6.38, -9.02, 7.12], [-7.29, -10.32, 9.27], [-6.38, -9.03, 11.5], [-7.29, -10.32, 13.74], [-6.38, -9.03, 16.01], [-7.28, -10.34, 18.17], [-7.29, -6.45, 7.12], [-8.21, -7.74, 9.27], [-7.3, -6.45, 11.5], [-8.21, -7.74, 13.75], [-7.3, -6.45, 15.99], [-8.21, -7.74, 18.22], [-3.65, -9.02, 7.12], [-4.56, -10.32, 9.27], [-3.65, -9.03, 11.5], [-4.56, -10.31, 13.74], [-3.65, -9.03, 16.01], [-4.54, -10.32, 18.22], [-4.56, -6.45, 7.12], [-5.47, -7.74, 9.27], [-4.56, -6.45, 11.5], [-5.47, -7.74, 13.74], [-4.58, -6.44, 15.99], [-5.49, -7.73, 18.21], [-5.47, -3.87, 7.12], [-6.38, -5.16, 9.27], [-5.47, -3.87, 11.5], [-6.39, -5.16, 13.73], [-5.49, -3.87, 15.97], [-6.42, -5.12, 18.17], [-6.38, -1.29, 7.12], [-7.29, -2.58, 9.27], [-6.38, -1.29, 11.5], [-7.3, -2.58, 13.73], [-6.38, -1.29, 15.94], [-7.34, -2.55, 18.13], [-8.21, -3.87, 7.12], [-2.73, -7.74, 9.27], [-8.21, -3.87, 11.5], [-2.74, -7.74, 13.74], [-1.84, -6.44, 15.98], [-2.75, -7.71, 18.17], [-2.73, -3.87, 7.12], [-3.65, -5.16, 9.27], [-2.74, -3.87, 11.5], [-3.66, -5.16, 13.73], [-2.75, -3.86, 15.94], [-3.68, -5.14, 18.16], [-3.65, -1.29, 7.12], [-4.56, -2.58, 9.27], [-3.65, -1.29, 11.5], [-4.56, -2.58, 13.72], [-3.63, -1.3, 15.94], [-4.56, -2.58, 18.14], [-4.56, 1.29, 7.12], [-5.47, 0.0, 9.27], [-4.56, 1.29, 11.5], [-5.47, 0.0, 13.73], [-4.54, 1.29, 15.98], [-5.42, -0.03, 18.13], [-0.91, -1.29, 7.12], [-1.82, -2.58, 9.27], [-0.91, -1.29, 11.5], [-1.82, -2.58, 13.72], [-0.89, -1.29, 15.97], [-1.82, -2.58, 18.14], [-5.47, -11.6, 7.12], [-2.73, 0.0, 9.27], [-5.47, -11.61, 11.5], [-2.72, -0.0, 13.73], [-5.45, -11.62, 15.99], [-2.7, -0.02, 18.16], [-9.12, -9.02, 7.12], [-10.03, -10.32, 9.27], [-9.12, -9.03, 11.5], [-10.02, -10.32, 13.73], [-9.11, -9.03, 15.99], [-6.35, 2.54, 18.16], [-8.68, -5.87, 37.71], [-5.07, -8.98, 37.69], [-3.34, -10.65, 36.01], [-6.19, -11.3, 34.84], [-3.67, -8.71, 33.79], [-6.53, -9.37, 32.63], [-4.79, -11.02, 30.95], [-8.22, -7.69, 30.88], [-3.65, -8.74, 27.54], [-6.4, -9.3, 27.48], [-4.66, -10.95, 25.8], [-8.2, -7.73, 24.61], [-5.0, -9.02, 23.56], [-8.46, -5.75, 22.47], [-6.14, -11.41, 20.54], [-3.27, -10.36, 20.74], [-8.0, -9.74, 37.71], [-0.74, 0.04, 37.69], [-5.39, 0.96, 36.01], [-1.86, -2.27, 34.84], [-9.37, -10.0, 33.79], [-2.2, -0.34, 32.63], [-6.85, 0.58, 30.95], [-3.89, 1.34, 30.88], [-9.35, -10.03, 27.54], [-2.07, -0.27, 27.48], [-6.72, 0.65, 25.8], [-3.89, 1.31, 24.65], [-0.72, 0.03, 23.57], [-7.93, -9.7, 22.47], [-1.75, -2.33, 20.91], [-5.53, 1.25, 20.6], [-3.67, -0.72, 37.71], [-6.44, -1.25, 37.69], [-4.7, -2.91, 36.01], [-7.56, -3.56, 34.84], [-5.04, -0.98, 33.79], [-1.51, -4.21, 32.63], [-6.16, -3.29, 30.95], [-3.2, -2.53, 30.88], [-5.02, -1.0, 27.54], [-1.38, -4.14, 27.48], [-6.03, -3.22, 25.8], [-3.18, -2.57, 24.63], [-6.37, -1.28, 23.58], [-3.57, -0.6, 22.5], [-7.22, -3.79, 20.62], [-4.61, -2.81, 20.91], [-2.99, -4.58, 37.71], [-5.75, -5.11, 37.69], [-4.02, -6.78, 36.01], [-6.87, -7.43, 34.84], [-4.36, -4.84, 33.79], [-7.21, -5.5, 32.63], [-5.48, -7.16, 30.95], [-2.52, -6.4, 30.88], [-4.34, -4.87, 27.54], [-7.08, -5.43, 27.48], [-5.35, -7.08, 25.8], [-2.48, -6.45, 24.65], [-5.64, -5.17, 23.57], [-2.79, -4.54, 22.5], [-6.74, -7.68, 20.73], [-3.88, -6.64, 20.55]], "largest_force_eV_per_A": 0.012}, "run_times": ["structure search with the learned potential PET-MAD and D3 (142 atoms): 158 s on 16 vCPUs (AMD EPYC).", "r²SCAN+rVV10 relaxation of a slab in our DFT code, 3 runs (64 to 142 atoms): 73 to 517 s each on 16 vCPUs (AMD EPYC).", "r²SCAN+rVV10 single point of a slab in our DFT code (142 atoms): 288 s on 60 vCPUs (AMD EPYC).", "r²SCAN+rVV10 single point of a slab in our DFT code, 2 runs (64 to 78 atoms): 152 to 222 s each on 16 vCPUs (AMD EPYC, Intel Xeon)."]}